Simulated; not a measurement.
{"series": "Loss of NH2 from Al(NH2)ₙCl₃₋ₙ as a radical, in the gas", "what_changes": "the number of NH2 ligands, n", "about": "These values are gathered from the members' own records, and the series may have further members that aren't given here. A pair of members is compared in the methods that have both. The methods disagree on it if two put it in opposite orders, each by more than any stated margin, and it's otherwise too close to tell if one is within that margin. Signs are counted likewise. A percentage is null where the mean size is within the margin. Agreement between methods doesn't show that they're right.", "quantities": [{"quantity": "the reaction's enthalpy at 298 K, in kJ/mol", "methods_and_checks": ["Single points, in Gaussian bases, on PBE0-D3(BJ) structures, with shared vibrational and spin–orbit terms. CCSD(T) is in a triple-zeta basis, with MP2's correction to quadruple zeta. A member may never have been made. The check that follows covers only the members that are marked as within it. On 36 measured main-group bond enthalpies (nearly all to H, halogens or alkyls, and none of them to Ga or In), ωB97M-V is off by a mean of 10 kJ/mol (3.1%), and passes the marks that were set beforehand."], "members": [{"member": "AlCl2(NH2)", "ωB97M-V": 454.7, "PBE0-D3(BJ)": 428.6, "r²SCAN-D4": 424.3, "ωB97M(2)": 450.9, "CCSD(T)": 448.4}, {"member": "AlCl(NH2)2", "ωB97M-V": 456.7, "PBE0-D3(BJ)": 428.1, "r²SCAN-D4": 422.7, "ωB97M(2)": 449.9, "CCSD(T)": 447.0}, {"member": "Al(NH2)3", "note": "In PBE0-D3(BJ), Al(NH2)3 keeps 1 stray imaginary mode, of up to 87i cm⁻¹, which pushing the atoms that way didn't remove.", "ωB97M-V": 459.1, "PBE0-D3(BJ)": 428.0, "r²SCAN-D4": 422.6, "ωB97M(2)": 449.4, "CCSD(T)": 446.6}], "agreement": {"margin": 4.0, "all methods": {"on_each_member's_sign": {"agree": 3, "disagree": 0}, "on_each_pair's_order": {"agree": 0, "disagree": 0, "too_close_to_tell": 3}}, "PBE0-D3(BJ) against ωB97M-V": {"on_each_member's_sign": {"agree": 3, "disagree": 0}, "on_each_pair's_order": {"agree": 0, "disagree": 0, "too_close_to_tell": 3}, "mean_difference": -28.6, "mean_absolute_difference_as_percent_of_the_mean_size": 6.3, "mean_absolute_difference_in_changes_between_members_as_percent_of_their_mean_size": null}, "r²SCAN-D4 against ωB97M-V": {"on_each_member's_sign": {"agree": 3, "disagree": 0}, "on_each_pair's_order": {"agree": 0, "disagree": 0, "too_close_to_tell": 3}, "mean_difference": -33.6, "mean_absolute_difference_as_percent_of_the_mean_size": 7.4, "mean_absolute_difference_in_changes_between_members_as_percent_of_their_mean_size": null}, "ωB97M(2) against ωB97M-V": {"on_each_member's_sign": {"agree": 3, "disagree": 0}, "on_each_pair's_order": {"agree": 0, "disagree": 0, "too_close_to_tell": 3}, "mean_difference": -6.77, "mean_absolute_difference_as_percent_of_the_mean_size": 1.5, "mean_absolute_difference_in_changes_between_members_as_percent_of_their_mean_size": null}, "CCSD(T) against ωB97M-V": {"on_each_member's_sign": {"agree": 3, "disagree": 0}, "on_each_pair's_order": {"agree": 0, "disagree": 0, "too_close_to_tell": 3}, "mean_difference": -9.5, "mean_absolute_difference_as_percent_of_the_mean_size": 2.1, "mean_absolute_difference_in_changes_between_members_as_percent_of_their_mean_size": null}}}, {"quantity": "the length of the bond that breaks, in Å", "methods_and_checks": ["Relaxed in PBE0-D3(BJ), in the DFT code. On 33 measured gas-phase bond lengths, PBE0-D3(BJ) is off by a mean of 0.009 Å (0.5%), and passes the marks that were set beforehand."], "members": [{"member": "AlCl2(NH2)", "PBE0-D3(BJ)": 1.746}, {"member": "AlCl(NH2)2", "PBE0-D3(BJ)": 1.757}, {"member": "Al(NH2)3", "PBE0-D3(BJ)": 1.771}]}]}